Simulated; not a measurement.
{"formula": "RbNaZrO3", "space_group": "C2/c", "property": "band gap", "method": {"name": "HSE06, without phonons or spin–orbit coupling, but for the values that name the coupling", "program": "dft", "known_error": "In our tests on crystals other than halides to which it gave 4 to 6 eV, HSE06 missed 14 measured band gaps by 0.4 eV on average, nearly always too narrow, and 28 edges of absorption by as much, either way."}, "notes": ["Coordinates of k are in the reciprocal axes of the conventional cell."], "values": {"band_gap_eV": 5.35, "gap_type": "indirect", "valence_top_at": "zone-boundary point k = (0, 1, 0)", "conduction_bottom_at": "Γ", "least_direct_gap_eV": 5.42, "least_direct_gap_at": "Γ", "band_gap_with_spin_orbit_eV": 5.35}, "structure": {"cell": {"a": 6.017, "b": 11.456, "c": 5.853, "beta": 92.68}, "sites": [["Rb", "4e", 0, 0.2321, 0.25], ["Na", "4e", 0, 0.9261, 0.25], ["Zr", "4e", 0, 0.557, 0.25], ["O", "4e", 0, 0.7242, 0.25], ["O", "8f", 0.2224, 0.4914, 0.5002]], "relaxed_in": "r²SCAN", "starting_structure": "a calculated one from the Alexandria database"}, "ground_state": {"method": "r²SCAN", "program": "dft", "energy_above_hull_meV_per_atom": 26, "band_gap_eV": 4.47, "magnetic_order": "none"}, "notes_on_the_results": {"notes": ["Spin–orbit coupling doesn't change the gap in r²SCAN on this structure, and so is taken not to change HSE06's."]}, "run_times": {"this_property": ["HSE06 single point with band energies (12 atoms, 36 k-points, bands at 5 k-points): 14 s on 16 vCPUs (Intel Xeon).", "r²SCAN+SOC single point with band energies (12 atoms, 48 k-points, with a search for the band edges over many further k-points): 13 s on 16 vCPUs (AMD EPYC).", "Together these used 7.2 vCPU-minutes.", "Of these, the runs added for a study of the band edges with spin–orbit coupling (methods run: r²SCAN+SOC) used 3.5 vCPU-minutes.", "A calculation may also rest on runs that weren't added for it."]}}